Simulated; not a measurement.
{"formula": "Cs2MnTe2", "space_group": "Ibam", "property": "phonon spectrum", "method": {"name": "harmonic phonons by finite displacements in r²SCAN+rVV10", "program": "The DFT code for the forces and phonopy 4.13 for the interpolation, with our own scripts for the force constants and sums", "known_error": "In our tests of r²SCAN on magnetic insulators, mostly with a U, the highest optical frequency at Γ, without any longitudinal shift, was typically 1% from the measured one and at worst 35% (17 crystals), and the entropy, which lacks the spins' part, up to 22% too low (4)."}, "notes": ["The force constants are from frozen waves at 5 distinct wavevectors, on a superlattice that is at least 14 Å across.", "The LO–TO splitting is from Born charges and ε∞ found by perturbation theory with PBEsol+U, on the crystal as relaxed in PBEsol+U, with a U of 3.9 eV on Mn, so the longitudinal modes and the highest frequency are less sure than the rest.", "The optical frequencies at Γ are without the shift of the longitudinal modes.", "The sums over the modes are given whether or not the crystal survives to each temperature, and leave out anharmonicity, thermal expansion and the spins' part.", "An instability between the calculated wavevectors could be missed, as could a weak one to a uniform strain.", "The Debye temperature is that of a Debye spectrum with the same mean frequency, and can lie far from the usual one, which rests on the sound waves.", "The dispersion's lines are in the reciprocal axes of the conventional cell, and run from Γ up to the wave that doubles the primitive cell. A point with * is interpolated, which is least sure for the lowest branches, and can make a real mode imaginary. At ζ = 0 the longitudinal modes have their shift for that direction.", "Wavevectors q are in the reciprocal axes of the conventional cell. After ≡ comes the shortest equivalent one.", "The values leave out spin–orbit coupling.", "The remaining notes are on the crystal's structure and ground state.", "Without a U, the gap in r²SCAN+rVV10 of a compound with moments on an open d shell can be several times too narrow.", "With spin–orbit coupling a gap in r²SCAN+rVV10 is usually too narrow, so it needn't be nearer the real one than the gap without.", "r²SCAN+rVV10 can choose the wrong magnetic order, or give one to a crystal that really has none."], "caution": "Some of these results are doubtful; see the notes after them.", "values": {"has_imaginary_modes": null, "highest_frequency_cm-1": 197, "optical_frequencies_at_gamma_cm-1": [39, 42, 45, 46, 48, 48, 55, 56, 58, 60, 63, 66, 70, 73, 76, 78, 78, 79, 87, 113, 126, 156, 159, 174, 182, 189, 193], "highest_longitudinal_frequency_at_gamma_cm-1": 197, "frequencies_at_zone_boundary_cm-1": {"q = (0, 0, 1) ≡ (0, 1, 0)": [5, 9, 13, 38, 38, 44, 50, 51, 52, 53, 60, 62, 63, 66, 70, 71, 72, 72, 75, 77, 78, 86, 113, 128, 156, 159, 174, 185, 194, 196], "q = (1/2, 1/2, 0)": [19, 26, 31, 38, 39, 43, 45, 49, 51, 52, 54, 54, 66, 66, 70, 71, 73, 75, 77, 78, 79, 88, 112, 128, 156, 159, 174, 186, 190, 195], "q = (0, 1/2, 1/2)": [31, 31, 37, 37, 42, 42, 47, 47, 52, 52, 61, 61, 63, 63, 65, 65, 72, 72, 75, 75, 82, 82, 122, 122, 160, 160, 184, 184, 192, 192], "q = (1/2, 0, 1/2)": [32, 32, 38, 38, 44, 44, 48, 48, 53, 53, 55, 55, 59, 59, 67, 67, 74, 74, 78, 78, 82, 82, 122, 122, 160, 160, 185, 185, 188, 188]}, "dispersion_cm-1": {"(ζ, 0, 0)": {"ζ = 0": [0, 0, 0, 39, 42, 46, 46, 48, 49, 55, 56, 58, 60, 66, 70, 71, 73, 76, 78, 78, 87, 88, 113, 126, 156, 159, 174, 189, 190, 193], "ζ = 1/2*": [19, 21, 34, 38, 41, 41, 45, 49, 50, 54, 54, 56, 62, 68, 69, 71, 75, 76, 77, 77, 79, 87, 112, 128, 156, 159, 174, 188, 188, 195], "ζ = 1": [5, 9, 13, 38, 38, 44, 50, 51, 52, 53, 60, 62, 63, 66, 70, 71, 72, 72, 75, 77, 78, 86, 113, 128, 156, 159, 174, 185, 194, 196]}, "(0, ζ, 0)": {"ζ = 0": [0, 0, 0, 39, 42, 45, 46, 48, 50, 55, 56, 58, 60, 63, 66, 70, 73, 78, 78, 79, 87, 88, 113, 126, 156, 159, 174, 182, 193, 197], "ζ = 1/2*": [3, 7, 25, 29, 42, 43, 45, 51, 53, 53, 57, 59, 61, 65, 69, 70, 71, 78, 78, 78, 83, 86, 113, 127, 156, 159, 174, 184, 194, 197], "ζ = 1": [5, 9, 13, 38, 38, 44, 50, 51, 52, 53, 60, 62, 63, 66, 70, 71, 72, 72, 75, 77, 78, 86, 113, 128, 156, 159, 174, 185, 194, 196]}, "(0, 0, ζ)": {"ζ = 0": [0, 0, 0, 39, 42, 45, 46, 48, 49, 55, 56, 58, 60, 63, 66, 73, 76, 78, 78, 78, 79, 87, 113, 126, 156, 159, 182, 189, 193, 197], "ζ = 1/2*": [26, 30, 33, 38, 45, 47, 48, 50, 52, 53, 56, 57, 61, 62, 68, 68, 69, 73, 74, 74, 81, 82, 122, 122, 160, 160, 184, 185, 189, 194], "ζ = 1": [5, 9, 13, 38, 38, 44, 50, 51, 52, 53, 60, 62, 63, 66, 70, 71, 72, 72, 75, 77, 78, 86, 113, 128, 156, 159, 174, 185, 194, 196]}}, "density_of_states": {"bin_width_cm-1": 10, "percent_of_modes": [0, 2, 4, 8, 12, 14, 12, 12, 8, 0, 0, 3, 4, 0, 0, 6, 1, 1, 7, 5]}, "mean_frequency_cm-1": 85, "mean_frequency_by_element_cm-1": {"Cs": 54, "Mn": 151, "Te": 83}, "debye_temperature_of_the_mean_frequency_K": 163, "widest_gap_cm-1": 28, "branch_groups": [{"branches": 22, "range_cm-1": [0, 88], "kinetic_energy_percent": {"Cs": 54, "Te": 40}}, {"branches": 2, "range_cm-1": [112, 128], "kinetic_energy_percent": {"Te": 97}}, {"branches": 2, "range_cm-1": [156, 160], "kinetic_energy_percent": {"Mn": 77, "Te": 22}}, {"branches": 4, "range_cm-1": [174, 197], "kinetic_energy_percent": {"Mn": 77, "Te": 23}}], "zero_point_energy_meV_per_atom": 15.8, "vibrational_free_energy_meV_per_atom": {"50 K": 13, "100 K": 3, "200 K": -34, "298 K": -82, "600 K": -274, "1000 K": -589}, "vibrational_entropy_J_per_K_mol_atoms": {"50 K": 13.1, "100 K": 26.3, "200 K": 42.2, "298 K": 51.9, "600 K": 69.1, "1000 K": 81.8}, "isochoric_heat_capacity_J_per_K_mol_atoms": {"50 K": 16.1, "100 K": 21.5, "200 K": 23.9, "298 K": 24.5, "600 K": 24.8, "1000 K": 24.9}, "isochoric_specific_heat_at_298_K_J_per_g_K": 0.212, "mean_on_site_force_constant_N_per_m": {"Cs": 25, "Mn": 82, "Te": 67}, "rms_displacement_along_one_axis_at_298_K_Å": null, "rms_displacement_along_one_axis_at_0_K_Å": null, "rms_displacement_by_axis_at_298_K_Å": null}, "structure": {"cell": {"a": 7.918, "b": 15.237, "c": 7.089}, "sites": [["Cs", "8j", 0.1684, 0.3541, 0], ["Mn", "4a", 0, 0, 0.25], ["Te", "8j", 0.1826, 0.1002, 0]], "relaxed_in": "r²SCAN+rVV10", "starting_structure": "a measured one from the Crystallography Open Database"}, "ground_state": {"method": "r²SCAN+rVV10", "program": "dft", "energy_above_hull_meV_per_atom": 0, "magnetic_order": "antiferromagnetic"}, "notes_on_the_results": {"notes": ["The mode of 5 cm⁻¹ at the zone-boundary point q = (0, 0, 1) ≡ (0, 1, 0) is within the calculation's noise of zero, and so might be imaginary.", "The zone's boundary is listed only where a wave doubles the cell. The softest mode there has 46% of its kinetic energy on Te, 44% on Cs and 10% on Mn, and moves the atoms mostly along c.", "A mode at Γ or on the zone's boundary is too soft, beside the calculation's noise, to be sure of its frequency or that it's real, so the displacements are unsettled and may be far off, and the sums at 50 to 200 K are less sure than the rest.", "The forces are those of its calculated antiferromagnetic order at 0 K."]}, "run_times": {"this_property": ["r²SCAN+rVV10 single point (10 atoms, 4×4×4 k-mesh, spin-polarised): 56 s on 4 vCPUs (AMD EPYC).", "r²SCAN+rVV10 single point, 41 runs (spin-polarised): from 24 s (10 atoms, 4×4×4 k-mesh) to 74 s (20 atoms, 32 k-points) on 16 vCPUs (AMD EPYC), summing to 33 min.", "PBEsol+U single point (10 atoms, 32 k-points, spin-polarised): 20 s on 4 vCPUs (AMD EPYC).", "PBEsol+U relaxation (10 atoms, 32 k-points, spin-polarised, 5 steps): 36 s on 4 vCPUs (AMD EPYC).", "PBEsol+U relaxation (10 atoms, 96 k-points, spin-polarised, 2 steps): 12 s on 16 vCPUs (AMD EPYC).", "PBEsol+U single point with band energies (10 atoms, 96 k-points, bands at 30 k-points, spin-polarised): 22 s on 16 vCPUs (AMD EPYC).", "PBEsol+U single point with band energies (10 atoms, 96 k-points, bands at 8 k-points, spin-polarised): 35 s on 4 vCPUs (AMD EPYC).", "PBEsol+U DFPT permittivity and Born charges with their ground state (10 atoms, 32 k-points, further k-points of its own for the field's response, spin-polarised): 51 s on 16 vCPUs (AMD EPYC).", "phonopy, phonon spectrum and thermal properties from given force constants (10 atoms): 3 s on 4 vCPUs (AMD EPYC).", "phonopy, phonon density of states from given force constants (10 atoms): 2 s on 4 vCPUs (AMD EPYC).", "phonopy, phonon dispersion from given force constants (10 atoms): 2 s on 4 vCPUs (AMD EPYC).", "Together these used 9.3 vCPU-hours."]}}